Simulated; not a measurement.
{"step": "CH3CHOH* → CH2CHOH* + H*", "face": "Co(0001)", "about": "Part of a network of reactions for the thermal atomic layer deposition of Co on itself. The slab was cut from the crystal at rev-vdW-DF2's lattice (a = 2.478, c = 4.003 Å), and is 6.0 Å thick, with its lowest 50% of atoms held. It's a magnet in rev-vdW-DF2, with up to 1.7 μB on an atom, and the learned potentials that proposed its structures take no spin. In rev-vdW-DF2's tests of this slab with Cl, CO and an adatom, a finer k-mesh than the energies' moved an energy of adsorption by up to 0.02 eV (1.2%), a wider cell (where the site was the same) by 0.01 eV (0.7%), and more held layers by 0.02 eV (0.9%), where the percentages are of those energies' mean size. r²SCAN+rVV10 makes the clean slab a stronger magnet than rev-vdW-DF2 does (1.80 μB an atom against 1.67), and can stand apart on it: counted from CH₄ and H₂, it puts a C atom 0.67 eV higher, against at most 0.13 on the pure metals without spin.", "method": "Plane-wave PAW DFT in our DFT code. rev-vdW-DF2 made the structures and vibrations, from starts that learned potentials proposed, and r²SCAN+rVV10, optB88-vdW and RPBE are single points on those structures. optB88-vdW is close kin to rev-vdW-DF2, so their agreement shows little, and RPBE has no dispersion, so it binds large fragments too weakly. A star marks what is adsorbed. Each fragment is alone in its cell on a clean face, where a film that grows is crowded and rough. Energies are electronic, with no zero-point energy unless they say so. The slab is Co64, with its lowest 32 atoms held, in a cell of 0.85 nm² by 22.5 Å, with a dipole correction. Its k-mesh is 2×2 shifted for structures and 3×3 shifted for energies, which are extrapolated from a Gaussian smearing of 0.2 eV. Each energy had a search for lower electronic states. rev-vdW-DF2's also tested for a magnet, and the other methods have spin only where it found one. Wavenumbers are with the slab held still, so by the reduced mass the stretch of a bond to one of its atoms is too low, by up to about half where that atom is much the lighter. Reactants and products are each at their lowest found, and apart, from runs that aren't among those timed here. Atoms count as bonded within 1.22 times the sum of their covalent radii plus 0.1 Å, and hollows of different stacking aren't told apart.", "search": "The learned potential PET-MAD began 18 scans and 40 guesses with the bonds half made, and refined the lowest, which it also tried at 24 other places. Another learned potential climbed from 32 copies of the lowest tops. DFT tried 2 of the lowest paths, and a lower one may exist. Moves between sites and conformers are taken to be faster than the step. One calculator jumped between all these structures, which is the likely cause of any warning on its trajectory's energy.", "known_errors": ["Against 15 barriers of small molecules on Ru, Rh, Ir and NiAl, derived from measurements (three are those of functionals that match molecular beams, one of them RPBE), the mean absolute error was 0.41 eV (46% of the mean size) in rev-vdW-DF2, 0.50 (55%) in r²SCAN+rVV10, 0.35 (39%) in optB88-vdW and 0.16 (18%) in RPBE. On average rev-vdW-DF2 put the 7 from the gas 0.56 eV (77%) too low, the 5 splittings on the surface 0.29 eV (31%) too low and the 3 recombinations 0.28 eV (22%) too high. In rev-vdW-DF2, 29 differences between them of over 0.2 eV (0.87 on average) were 58% off, and 86% had the right sign. So rev-vdW-DF2 missed our pass mark (0.2 eV and 25%, with differences under 50% off and 85% right in sign). RPBE met it. Trends between faces are barely tested. No measured case had a halogen, a precursor or a large ligand, or was on Mo or a silicide.", "A random 162 steps were searched again on PET-MAD alone, about three times as hard and from another seed. In rev-vdW-DF2 its top was over 0.1 eV lower (about 14% of a typical barrier) in 24, and that much higher in 11. Only 10 of the lower ones were converged saddles that lead to the products, and those were at most 0.5 eV lower.", "As a test of the program alone, VASP made r²SCAN+rVV10 single points on the same structures for 1099 steps of smaller fragments without spin. Its barriers differed from our DFT code's by a mean 0.004 eV (0.6% of their mean size), and by at most 0.03."], "outcome": "The top is a saddle that was converged on DFT's forces, with a negative curvature along its mode. DFT relaxations from its two sides gave the structures before and after it. Those could stop at 0.05 eV/Å, so either may be a shelf and no true minimum.", "top_above_the_reactants_eV": {"rev-vdW-DF2": 0.35, "r²SCAN+rVV10": 0.36, "optB88-vdW": 0.46, "RPBE": 0.53, "range": "0.18 eV, 42% of their mean size (0.11 eV without RPBE)"}, "reaction_energy_eV": {"rev-vdW-DF2": -0.38, "r²SCAN+rVV10": -0.37, "optB88-vdW": -0.27, "RPBE": -0.13, "range": "0.25 eV, 87% of their mean size (0.11 eV without RPBE)", "signs": "agree"}, "rates": {"about": "By transition-state theory, at kT/h over the highest in free energy of the top and the two sides, with no tunnelling, diffusion or count of equivalent paths. Where two fragments meet, a constant is per site, and is to be multiplied by both coverages. The adsorbate's atoms vibrate harmonically on a rigid slab, with imaginary modes and those under 50 cm⁻¹ raised to that, which understates the entropy of what is loosely bound.", "°C": [200, 300, 400], "forward": {"rev-vdW-DF2_zero_point_change_to_the_top_eV": -0.15, "rev-vdW-DF2_prefactor_over_the_top_at_300_°C_per_s": "4.4e+12", "log10_rate_constant_per_s": {"rev-vdW-DF2": [10.5, 10.9, 11.2], "r²SCAN+rVV10": [10.3, 10.8, 11.1], "optB88-vdW": [9.3, 10.0, 10.4], "RPBE": [8.6, 9.3, 9.9], "range": [1.9, 1.6, 1.3], "range_without_RPBE": [1.2, 0.9, 0.8]}}, "backward": {"rev-vdW-DF2_zero_point_change_to_the_top_eV": -0.02, "rev-vdW-DF2_prefactor_over_the_top_at_300_°C_per_s": "1.5e+13", "log10_rate_constant_per_s": {"rev-vdW-DF2": [5.4, 6.8, 7.8], "r²SCAN+rVV10": [5.4, 6.8, 7.8], "optB88-vdW": [5.5, 6.9, 7.9], "RPBE": [6.3, 7.5, 8.4], "range": [0.9, 0.7, 0.6], "range_without_RPBE": [0.1, 0.1, 0.1]}}}, "in_rev-vdW-DF2": {"apart": {"CH3CHOH*": "C to 2 Co; H to 1 Co; O to 1 Co", "CH2CHOH*": "C to 3 Co; C to 1 Co", "H*": "H to 3 Co"}, "along_the_path": {"before": {"eV_against_the_top_on_the_structures_mesh": -0.3, "parting_C1–H3_Å": 1.1, "bonded": "C to 2 Co; O to 1 Co"}, "top": {"eV_against_the_top_on_the_structures_mesh": 0.0, "parting_C1–H3_Å": 1.46, "bonded": "C to 1 Co; H to 1 Co; C to 2 Co; O to 1 Co"}, "after": {"eV_against_the_top_on_the_structures_mesh": -0.32, "parting_C1–H3_Å": 2.22, "bonded": "C to 1 Co; H to 3 Co; C to 2 Co; O to 1 Co"}}, "at_the_top": {"bonds_to_the_slab_Å": {"C1–Co(s)": [2.08], "H3–Co(s)": [1.6], "C5–Co(s)": [2.05, 2.2], "O7–Co(s)": [2.17]}, "own_bonds_Å": {"C1–H2": 1.1, "C1–H4": 1.09, "C1–C5": 1.46, "C5–H6": 1.12, "C5–O7": 1.44, "O7–H8": 0.98}, "bader_charge_e": -0.31, "bader_charges_e": {"C1": -0.1, "H2": 0.07, "H3": -0.08, "H4": 0.06, "C5": 0.18, "H6": 0.05, "O7": -1.04, "H8": 0.56}, "work_function_eV": {"clean": 5.21, "with_it": 4.29}, "d_band_centre_of_the_bonded_atoms_when_clean_eV": -1.39, "moment_of_the_cell_μB": {"clean": 106.89, "with_it": 105.54}, "largest_move_of_a_slab_atom_Å": 0.21, "wavenumbers_cm-1": "839i 110 129 146 219 361 412 434 446 510 801 883 960 1050 1093 1099 1168 1283 1397 1620 2717 2990 3066 3478", "structure_Å": "C1 0.00 0.00 2.28; H2 0.63 0.63 2.92; H3 1.05 -0.29 1.31; H4 -0.12 -1.02 2.66; C5 -1.22 0.65 1.80; H6 -2.17 0.12 2.04; O7 -1.28 2.04 2.17; H8 -2.23 2.29 2.27; Co(s) 0.00 0.22 0.21; Co(s) -2.47 0.21 0.04; Co(s) -1.22 2.43 0.04"}}, "run_times": ["a search for a fragment's poses with the learned potential PET-MAD (72 atoms): 573 s on 16 vCPUs (AMD EPYC).", "a search for a step's saddles with the learned potential PET-MAD (72 atoms): 1,823 s on 16 vCPUs (Intel Xeon).", "rev-vdW-DF2 search for a saddle and its ends in our DFT code, with the learned potential PET-MAD choosing the steps, 2 runs (72 atoms): 873 to 1,101 s each on 16 vCPUs (Intel Xeon).", "rev-vdW-DF2 relaxation of a slab in our DFT code (64 atoms): 82 s on 16 vCPUs (Intel Xeon).", "rev-vdW-DF2 single point on a slab in our DFT code, with a search for lower electronic states, 3 runs (64 to 72 atoms): 138 to 294 s each on 16 vCPUs (AMD EPYC, Intel Xeon).", "r²SCAN+rVV10 single point on a slab in our DFT code, with a search for lower electronic states, 2 runs (64 to 72 atoms): 241 to 311 s each on 16 vCPUs (AMD EPYC).", "optB88-vdW single point on a slab in our DFT code, with a search for lower electronic states, 2 runs (64 to 72 atoms): 277 to 335 s each on 16 vCPUs (Intel Xeon).", "RPBE single point on a slab in our DFT code, with a search for lower electronic states, 2 runs (64 to 72 atoms): 124 to 242 s each on 16 vCPUs (AMD EPYC, Intel Xeon).", "searches for saddles and their ends with a learned potential, and not DFT (72 atoms): 30 s on one shared H100.", "rev-vdW-DF2 force constants of an adsorbate by finite differences in our DFT code, 2 runs (72 atoms): 488 to 665 s each on 16 vCPUs (AMD EPYC, Intel Xeon)."]}